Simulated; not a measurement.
{"material": "amorphous In₁₃Se₈₇", "nominal_atomic_percent": {"In": 13.0, "Se": 87.0}, "how_its_cells_were_made": "A learned potential (a NEP) cooled 6 melts of about 100 atoms (starting temperature 1200 K) at 0.7 K/ps, under 0.3 GPa, and another, PET-MAD, annealed them. VASP, in r²SCAN+rVV10 without spin, then relaxed each glass's atoms and volume at 0 K. The melts were cooled under a load, which was chosen to bring six trial glasses near their measured densities. So fast a quench leaves more disorder than a real glass has, and the composition may really crystallise or unmix.", "cell": "Number 5 of 6. One cell's values scatter about the glass's.", "atoms_in_the_cell": {"In": 14, "Se": 89}, "structure": {"method": "A learned potential's quench, last relaxed in r²SCAN+rVV10 by our DFT code.", "cubic_cell_side_angstrom": 14.54, "positions_angstrom": {"In": [[7.6, 9.01, 2.71], [2.83, 7.16, 5.8], [2.3, 0.64, 1.12], [3.14, 0.0, 4.67], [6.41, 7.98, 6.75], [8.75, 10.61, 6.88], [1.65, 4.16, 4.14], [7.09, 9.05, 10.28], [10.38, 7.9, 4.83], [5.27, 4.98, 8.49], [10.51, 7.03, 1.45], [2.42, 6.85, 1.94], [5.54, 11.62, 4.85], [13.71, 6.94, 4.68]], "Se": [[10.8, 9.91, 9.87], [7.56, 12.81, 14.37], [11.3, 2.1, 3.74], [14.03, 12.18, 13.73], [1.51, 9.03, 4.6], [12.47, 8.81, 6.5], [7.15, 3.63, 2.06], [8.58, 6.56, 3.17], [12.18, 10.74, 13.87], [10.56, 11.7, 8.35], [4.12, 7.42, 8.0], [10.47, 2.53, 13.04], [0.14, 2.15, 5.0], [8.98, 7.87, 7.16], [0.8, 5.64, 6.34], [14.32, 9.77, 9.37], [10.16, 6.1, 12.44], [4.43, 10.78, 13.74], [9.02, 1.79, 4.27], [11.61, 5.41, 5.32], [7.63, 6.51, 9.67], [11.52, 4.35, 3.2], [10.46, 1.34, 11.04], [4.92, 12.49, 2.47], [7.87, 12.85, 5.38], [9.25, 9.15, 0.37], [7.71, 13.9, 9.66], [9.22, 13.9, 11.48], [4.51, 13.31, 6.66], [1.29, 10.95, 10.69], [0.47, 8.08, 13.91], [12.47, 13.6, 3.51], [7.26, 11.98, 1.96], [12.64, 13.05, 10.55], [11.79, 5.88, 14.11], [1.85, 4.56, 10.3], [6.51, 11.3, 12.81], [3.13, 11.05, 9.18], [4.96, 8.15, 11.6], [5.94, 4.96, 0.46], [6.98, 1.8, 13.6], [12.91, 3.06, 7.59], [11.41, 11.0, 1.54], [0.51, 1.98, 14.33], [0.18, 5.6, 2.5], [6.73, 2.91, 9.52], [6.58, 1.45, 1.38], [10.78, 13.28, 1.89], [5.61, 14.02, 10.55], [4.71, 1.97, 4.11], [5.51, 9.04, 4.5], [3.29, 2.78, 2.36], [1.33, 0.74, 6.45], [2.8, 3.71, 8.17], [1.74, 11.89, 7.43], [12.4, 0.81, 7.7], [9.11, 10.14, 11.47], [6.44, 5.01, 6.1], [0.34, 2.87, 10.78], [13.06, 6.7, 10.78], [11.25, 3.96, 9.12], [2.43, 11.07, 5.37], [2.98, 12.55, 13.01], [3.91, 5.81, 3.86], [13.37, 10.73, 5.46], [6.42, 10.39, 8.13], [11.58, 6.24, 8.99], [4.91, 1.86, 10.48], [1.94, 6.68, 12.69], [3.22, 1.45, 8.48], [11.89, 12.6, 5.55], [4.05, 14.46, 13.85], [6.53, 0.05, 6.43], [12.96, 14.0, 12.68], [1.6, 1.55, 12.25], [5.74, 5.94, 11.13], [12.25, 8.33, 2.88], [14.0, 14.15, 9.03], [1.92, 9.16, 0.85], [5.78, 8.36, 0.83], [1.83, 13.35, 2.84], [9.34, 10.36, 4.24], [0.39, 7.52, 9.64], [5.15, 3.26, 13.52], [2.83, 5.25, 14.34], [7.51, 7.77, 13.94], [8.59, 4.45, 6.96], [8.89, 2.16, 6.58], [8.82, 4.19, 12.95]]}}, "density": {"method": "The volume that VASP's r²SCAN+rVV10 gave after the learned potential's quench.", "known_error": "It was about 4% under the measured density in 32 chalcogenide glasses and films.", "g_per_cm3": 4.66}, "thermal_conductivity": {"method": "Calculated by the harmonic theory of Allen and Feldman, in r²SCAN+rVV10 without spin, by our plane-wave PAW DFT code. That relaxed the cell's atoms again at its volume, to 0.003 eV/Å, and found its force constants by perturbation theory, at 300 eV and Γ. They were interpolated to 4×4×4 wavevectors. The long-ranged forces of the Born charges are left out in this cell, where the filled and empty levels at that k-point, which may be a defect's, lie within 0.5 eV, and the levels there are smeared by 0.05 eV. A mode's diffusivity sums its couplings to the others by the heat flux, and we gave that sum's delta function a Gaussian's standard deviation of 0.34 meV, which is four spacings of the lower half of the modes. The modes have Bose–Einstein statistics, and the structure is frozen at every temperature. Anharmonicity, the long free paths of sound waves, any electrons' heat and a film's interfaces are left out.", "known_error": "It usually reads low, and it failed its check on changes. For about 35 chalcogenide glasses and films at room temperature, it gave a median of about 0.75 of the measured value, and 0.6 to 1.15 for eight in ten. Most bulk selenides read about 0.7, as did Ge₂Sb₂Te₅, the best-measured film, while one laboratory's films and two Te-rich glasses mostly read high. It followed the changes among bulk Ge–Ga–Se glasses, but among like tellurides it did worse than assuming none. Other temperatures are unchecked, and many such glasses soften or crystallise below 600 K.", "cautions": ["Some of these results are doubtful; see the notes after them."], "at_300_k_w_per_m_k": 0.141, "along_x_y_and_z_at_300_k_w_per_m_k": [0.136, 0.148, 0.14], "by_temperature_w_per_m_k": {"100 K": 0.131, "150 K": 0.137, "200 K": 0.14, "250 K": 0.141, "300 K": 0.141, "400 K": 0.142, "500 K": 0.142, "600 K": 0.143}, "notes_on_the_results": {"cautions": ["In this cell, some interpolated modes away from Γ are imaginary, and are left out."]}}, "run_times": ["r²SCAN+rVV10 relaxation, perturbation theory and Allen–Feldman sums in our DFT code (103 atoms): 1,063 s on 16 vCPUs (AMD EPYC)."]}